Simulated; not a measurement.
{"formula": "Y(NO3)3", "space_group": "P2_1/c", "property": "Seebeck coefficient against doping and temperature", "of": {"carriers": "holes"}, "method": {"name": "Boltzmann equation at a constant relaxation time, on r²SCAN's bands with spin–orbit coupling and without rVV10", "program": "The DFT code and BoltzTraP2 26.3.1", "known_error": "In our only tests with gaps over 1 eV in r²SCAN, on three oxides and TiCoSb, whose gaps reach 2.2 eV, it fell short of all 14 measured coefficients, typically by a third. Our checks add no k-points between the lines that a note describes, so a value can occasionally be off by several times what they show, above all where many bands cross near an edge, as in a supercell."}, "notes": ["Each mass is that of one parabolic band with as many holes and the same conductivity or Seebeck coefficient.", "The values without an axis are for grains of all orientations side by side. In so low a symmetry the axes are the conductivity's principal ones, which are found anew at each doping and temperature.", "While one sign of carrier conducts, the coefficient depends on how the relaxation time changes with energy, and not on its length. The second set of values has scattering in proportion to the density of states, which in doped crystals missed measurements by more, nearly always falling short, and sometimes had the wrong sign.", "Doping only moves the Fermi level in the static crystal's bands, which is crude at 10²¹ per cm³. Phonon drag and polarons are left out, and whether the crystal can be so doped or so heated isn't calculated.", "The remaining notes are on the crystal's structure and ground state.", "The gap in r²SCAN+rVV10 is typically 20 to 30% too narrow, by our tests."], "caution": "Some of these results are doubtful; see the notes after them.", "values": {"net_doping_per_cm3": [1e+18, 1e+19, 1e+20, 1e+21], "seebeck_coefficient_microvolt_per_K": {"300 K": [759, 561, 362, 162], "600 K": [803, 605, 406, 206], "900 K": [831, 632, 434, 234]}, "seebeck_coefficient_with_scattering_by_density_of_states_microvolt_per_K": {"300 K": [742, 543, 345, 146], "600 K": [787, 589, 390, 190], "900 K": [815, 617, 418, 218]}, "seebeck_coefficient_by_axis_microvolt_per_K": {"best conducting": {"300 K": [761, 562, 363, 159], "600 K": [790, 591, 392, 189], "900 K": [810, 612, 413, 211]}, "second": {"300 K": [777, 579, 380, 178], "600 K": [828, 630, 431, 233], "900 K": [856, 658, 460, 261]}, "third": {"300 K": [706, 508, 310, 121], "600 K": [789, 591, 393, 200], "900 K": [830, 631, 433, 236]}}, "conductivity_over_relaxation_time_1e18_per_ohm_m_s": {"300 K": [0.0022, 0.022, 0.22, 2.1], "600 K": [0.0015, 0.015, 0.15, 1.4], "900 K": [0.0011, 0.011, 0.11, 1.0]}, "conductivity_over_relaxation_time_by_axis_1e18_per_ohm_m_s": {"best conducting": {"300 K": [0.0038, 0.038, 0.38, 3.7], "600 K": [0.0026, 0.026, 0.25, 2.3], "900 K": [0.0017, 0.017, 0.17, 1.6]}, "second": {"300 K": [0.002, 0.02, 0.2, 2.0], "600 K": [0.0017, 0.017, 0.17, 1.6], "900 K": [0.0014, 0.014, 0.14, 1.3]}, "third": {"300 K": [0.00082, 0.0081, 0.079, 0.58], "600 K": [0.00044, 0.0044, 0.043, 0.38], "900 K": [0.00031, 0.0031, 0.03, 0.28]}}, "fermi_level_below_the_valence_band_top_eV": {"300 K": [-0.18, -0.12, -0.06, 0.01], "600 K": [-0.4, -0.28, -0.16, -0.03], "900 K": [-0.64, -0.46, -0.28, -0.1]}, "conductivity_mass_in_electron_masses": {"300 K": [13, 13, 13, 14], "600 K": [18, 18, 18, 20], "900 K": [25, 25, 25, 27]}, "seebeck_mass_in_electron_masses": {"300 K": [7.8, 7.8, 7.7, 6.8], "600 K": [5.5, 5.5, 5.5, 5.1], "900 K": [4.5, 4.5, 4.5, 4.3]}, "highest_power_factor_over_relaxation_time_1e10_W_per_m_K2_s": {"300 K": 5.6, "600 K": 6.1, "900 K": 5.7}, "doping_at_that_power_factor_per_cm3": {"300 K": 8e+20, "600 K": 1e+21, "900 K": 1e+21}, "seebeck_coefficient_at_that_power_factor_microvolt_per_K": {"300 K": 186, "600 K": 206, "900 K": 234}, "gap_of_these_bands_eV": 3.92}, "structure": {"cell": {"a": 10.876, "b": 6.098, "c": 9.567, "beta": 93.06}, "sites": [["Y", "4e", 0.2375, 0.178, 0.2105], ["N", "4e", 0.0075, 0.1123, 0.6715], ["N", "4e", 0.2894, 0.7288, 0.195], ["N", "4e", 0.3847, 0.2149, 0.9691], ["O", "4e", 0.0474, 0.2375, 0.5804], ["O", "4e", 0.0779, 0.07, 0.777], ["O", "4e", 0.0975, 0.5349, 0.8425], ["O", "4e", 0.2219, 0.6795, 0.6015], ["O", "4e", 0.2658, 0.2307, 0.9556], ["O", "4e", 0.3147, 0.5309, 0.1876], ["O", "4e", 0.3323, 0.6575, 0.7947], ["O", "4e", 0.4285, 0.1543, 0.085], ["O", "4e", 0.4445, 0.2385, 0.3687]], "relaxed_in": "r²SCAN+rVV10", "starting_structure": "a calculated one from the Materials Project"}, "ground_state": {"method": "r²SCAN+rVV10", "program": "dft", "energy_above_hull_meV_per_atom": 0, "magnetic_order": "none"}, "notes_on_the_results": {"notes": ["The holes are so heavy that they may hop rather than move in bands, which the calculation assumes.", "The bands have a gap of 3.92 eV, against a gap of 3.92 eV without spin–orbit coupling.", "Within 0.3 eV of their top, the valence bands have maxima at Γ (one valley), at the zone-boundary point k = (0, 0, 0.5) (one valley, 0.03 eV lower), at the zone-boundary point k = (0, 0.5, 0) (one valley, 0.05 eV lower), at Γ (one valley, 0.09 eV lower) and further off at other points. Here k is in the reciprocal axes of the conventional cell. Valleys with a barrier of under 15 meV between them count as one. Where two bands cross, the interpolation can make the crossing look like a valley.", "The sums count the calculated bands' states within 1.2 eV of the band edges, with BoltzTraP2's limit on the Fermi function's argument (fd._FD_XMAX) set to 60. For the second set, our script finds the mean squared velocity at each energy in bins of 0.005 meV, on up to eight randomly shifted k-meshes.", "BoltzTraP2 interpolated the bands from 92 k-points that symmetry leaves distinct, and misses further points near the edges by about 2 meV. The crystal's lattice planes lie up to 10.9 Å apart, so each k-point near a band edge was put on a line of 12 across the zone, at right angles to those planes. As a check, the sums were repeated with lines of half as many, and with a Fourier series that is smoother from one line to the next, each time with other random shifts. That changes the given tables of Seebeck coefficients and conductivities by 4% or less, with a coefficient's size taken as at least 86 μV/K and at most 500.", "The highest power factor is sought among the dopings of 10¹⁷ to 10²¹ per cm³ that give the coefficient the carriers' own sign, and leave the Fermi level within 0.5 eV of the gap. At 600 and 900 K it is still rising at one of those limits."]}, "run_times": {"this_property": ["r²SCAN single point, 2 runs (52 atoms): 11 s (18 k-points) and 15 s (72 k-points) on 16 vCPUs (AMD EPYC).", "r²SCAN single point with band energies, 2 runs (52 atoms, 18 k-points): 9 s (bands at 5 k-points) and 29 s (bands at 66 k-points) on 16 vCPUs (AMD EPYC).", "r²SCAN+SOC single point with band energies, 2 runs (52 atoms, 18 k-points): 38 s (bands at 25 k-points) and 39 s (bands at 20 k-points) on 16 vCPUs (AMD EPYC).", "r²SCAN+SOC single point with band energies (52 atoms, 18 k-points, bands at 73 k-points): 1.7 min on 16 vCPUs (Intel Xeon).", "BoltzTraP2, band interpolation and Boltzmann transport, 3 runs (52 atoms, 33 bands): from 27 s (50 irreducible k-points) to 38 s (92 irreducible k-points) on 4 vCPUs (Intel Xeon), summing to 99 s.", "BoltzTraP2, band interpolation and search for valleys (52 atoms, 33 bands, 25 irreducible k-points): 3 s on 4 vCPUs (AMD EPYC).", "Together these used 71 vCPU-minutes."]}}